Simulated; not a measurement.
{"formula": "Y2NiTiO6", "space_group": "R3", "property": "electric field gradients and quadrupole couplings", "method": {"name": "r²SCAN+U (U = 2.4 eV on Ni and 1.4 eV on Ti)", "program": "our DFT code", "known_error": "In our tests on 74 crystals, none a known magnet or with a U, 83 quadrupole couplings lay typically 10% from the measured ones, but small ones can be far off, and in four salts with nearly degenerate d orbitals Fe's Mössbauer splittings were mostly 1.6 to 3 times too large."}, "notes": ["The gradients are for atoms at rest. Vzz is the tensor's principal value of largest size. A coupling is the size of eQVzz/h, for the isotope's tabulated quadrupole moment Q (Stone, IAEA, INDC(NDS)-0833, 2021). A site's number counts its element's sites in the structure's order.", "The gradient at Ni is less sure than the known error says. In our repeats of gradients over 0.3 × 10²¹ V/m² that passed our other checks, our DFT code's and VASP's sizes differed by over a quarter at 17 of 48 sites of Ni and 12 of 44 of Ir, against 4% of all others.", "The gradients are those of the magnetic state, whose order, uneven filling of the orbitals or slight distortion can give a site a gradient or an asymmetry that the structure's symmetry forbids. Where it makes a site's atoms differ, the largest is given. An NQR line leaves out the hyperfine field of that order, which would split it.", "The remaining notes are on the crystal's structure and ground state.", "In our tests on oxides of divalent Mn or Ni, the gap in r²SCAN with a U was mostly too narrow, by up to 1.8 eV.", "r²SCAN+U can choose the wrong magnetic order, or give one to a crystal that really has none."], "values": {"sites": {"Y1": {"Vzz_1e21_V_per_m2": 8.01, "asymmetry": 0.0}, "Y2": {"Vzz_1e21_V_per_m2": 11.5, "asymmetry": 0.0}, "Ni": {"Vzz_1e21_V_per_m2": 0.021, "asymmetry": 0.0, "isotope": "61Ni", "quadrupole_coupling_size_MHz": 0.082, "highest_NQR_line_MHz": 0.041}, "Ti": {"Vzz_1e21_V_per_m2": 1.19, "asymmetry": 0.0, "Vzz_axis": "along c", "isotope": "49Ti", "quadrupole_coupling_size_MHz": 7.1, "highest_NQR_line_MHz": 1.52}, "O1": {"Vzz_1e21_V_per_m2": 2.03, "asymmetry": 0.7, "isotope": "17O", "quadrupole_coupling_size_MHz": 1.25, "highest_NQR_line_MHz": 0.349}, "O2": {"Vzz_1e21_V_per_m2": 3.41, "asymmetry": 0.47, "isotope": "17O", "quadrupole_coupling_size_MHz": 2.11, "highest_NQR_line_MHz": 0.608}}}, "structure": {"cell": {"a": 5.44, "c": 13.632}, "sites": [["Y", "3a", 0, 0, 0], ["Y", "3a", 0, 0, 0.4985], ["Ni", "3a", 0, 0, 0.7238], ["Ti", "3a", 0, 0, 0.2241], ["O", "9b", 0.0691, 0.7339, 0.2932], ["O", "9b", 0.0758, 0.36, 0.7961]], "relaxed_in": "r²SCAN+U (U = 2.4 eV on Ni and 1.4 eV on Ti)", "starting_structure": "a calculated one from the Alexandria database"}, "ground_state": {"method": "r²SCAN+U", "program": "our DFT code", "energy_above_hull_meV_per_atom": 54, "magnetic_order": "antiferromagnetic"}, "run_times": {"this_property": ["Our DFT code, r²SCAN+U single point with electric field gradients (20 atoms, 196 k-points, spin-polarised): 24 s on 16 vCPUs (AMD EPYC)."]}}